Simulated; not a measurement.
{"formula": "Mg3RhPt2In3", "space_group": "P-62m", "property": "electric field gradients and quadrupole couplings", "method": {"name": "r²SCAN", "program": "dft", "known_error": "These runs use's own PAW data, which differ from the ground state's."}, "notes": ["The gradients are for atoms at rest. Vzz is the tensor's principal value of largest size. A coupling is the size of eQVzz/h, for the isotope's tabulated quadrupole moment Q (Stone, IAEA, INDC(NDS)-0833, 2021).", "Spin–orbit coupling is left out, which can move the gradients at and beside Pt and In. In our tests it moved some heavy elements' by next to nothing, and Bi's in Bi₂Se₃ by over half.", "We haven't compared a gradient at Pt with measurement, so the known error doesn't cover it."], "caution": "Some of these results are doubtful; see the notes after them.", "values": {"sites": {"Mg": {"Vzz_1e21_V_per_m2": -0.49, "asymmetry": 0.31, "isotope": "25Mg", "quadrupole_coupling_size_MHz": 2.37, "highest_NQR_line_MHz": 0.698}, "Rh": {"Vzz_1e21_V_per_m2": 4.56, "asymmetry": 0.0}, "Pt": {"Vzz_1e21_V_per_m2": 7.29, "asymmetry": 0.0, "Vzz_axis": "along c"}, "In": {"Vzz_1e21_V_per_m2": -8.83, "asymmetry": 0.37, "isotope": "115In", "quadrupole_coupling_size_MHz": 165, "highest_NQR_line_MHz": 27.1}}}, "structure": {"cell": {"a": 7.491, "c": 3.445}, "sites": [["Mg", "3f", 0.3921, 0, 0], ["Rh", "1a", 0, 0, 0], ["Pt", "2d", "1/3", "2/3", 0.5], ["In", "3g", 0.7252, 0, 0.5]], "relaxed_in": "r²SCAN", "starting_structure": "a calculated one from the Alexandria database"}, "ground_state": {"method": "r²SCAN", "program": "dft", "energy_above_hull_meV_per_atom": 55, "magnetic_order": "none"}, "notes_on_the_results": {"notes": ["By Löwdin's projections in the DFT code, Pt's d orbitals hold 9.35 electrons, and dxy + dx²−y² − (dxz + dyz)/2 − dz² is −0.11, with z along the axis of Vzz. These counts move charge from anions to cations, so they compare only between sites with like neighbours, and to about 0.03 electron. A positive imbalance makes Vzz more positive, but uneven p orbitals, which aren't counted, often outweigh it.", "The gradient at Pt is what is left of large parts that cancel.", "At Mg, Rh and In, a coarser mesh of k-points may change the gradient by up to a quarter, or by 0.04 × 10²¹ V/m² where it is small."]}, "run_times": {"this_property": ["r²SCAN single point with electric field gradients (9 atoms, 2,904 k-points): 1.7 min on 4 vCPUs (Intel Xeon).", "r²SCAN single point with electric field gradients on a coarser k-mesh as a check (9 atoms, 1,458 k-points): 76 s on 4 vCPUs (Intel Xeon).", "r²SCAN single point (9 atoms, 686 k-points): 33 s on 4 vCPUs (AMD EPYC).", "Together these used 14 vCPU-minutes."]}}